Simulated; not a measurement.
{"formula": "Sc5In4Al", "space_group": "P4/mmm", "property": "orbital make-up of the electronic states", "method": {"name": "r²SCAN, with Löwdin's projections of the states", "program": "our DFT code", "known_error": "In our tests on 61 crystals, our DFT code and VASP agreed within 0.05 eV on a centre and 1 point on a share nine times in ten, but another choice of orbitals often changes a share by 10 to 60% of itself, and typically moves a centre by 0.1 eV, or by 0.3 for an early metal's d and 0.7 for a metal's p."}, "notes": ["Our DFT code projects the states on free atoms' orbitals, made orthogonal by Löwdin's method, and our own script averages over energy, so counts and shares are approximate.", "A shell's centre is the mean energy of the middle 80% of its filled states, over all its element's atoms, and its marks are the means around their 10% and 90% points. Its count includes its share of the bonds, so a formally empty shell has one too.", "Energies are from the Fermi level, and states are counted down to −17 eV. A shell may have gaps between its marks, so its centre is a mean and needn't be a level. Weight in a distant band can pull a mark far out, and the centre too.", "Densities of states are of both spins, and are converged to about 5%, except beside narrow peaks and in dips. Those at the Fermi level are averaged over about 0.1 eV, so beside a steep edge they take in its tail.", "The rest of the states lies in shells that aren't named, such as most elements' outer s, or in no orbital, as between the atoms. Most metals' empty p shells aren't projected on, so their neighbours' counts and shares take in part of that weight.", "The d shell of Sc is wide enough to take in part of the neighbours' states, so its weight in the filled states and at the Fermi level can be too high.", "These states are calculated without spin–orbit coupling, which would split In 5p.", "The remaining notes are on the crystal's structure and ground state.", "r²SCAN can give a metal moments that are too large, or that the real one lacks, and can choose the wrong order."], "caution": "The crystal's structure or ground state is in some doubt; see the notes after the results.", "structure": {"cell": {"a": 3.166, "c": 21.619}, "sites": [["Sc", "1a", 0, 0, 0], ["Sc", "2g", 0, 0, 0.2039], ["Sc", "2g", 0, 0, 0.4079], ["In", "2h", 0.5, 0.5, 0.1018], ["In", "2h", 0.5, 0.5, 0.3051], ["Al", "1d", 0.5, 0.5, 0.5]], "relaxed_in": "r²SCAN", "starting_structure": "a calculated one from the Alexandria database"}, "values": {"filled_shells": {"Sc 3d": {"electrons_per_atom": 1.9, "centre_eV": -1.47, "lower_mark_eV": -4.6, "upper_mark_eV": -0.3}, "In 5s": {"electrons_per_atom": 1.1, "centre_eV": -5.94, "lower_mark_eV": -8.2, "upper_mark_eV": -2.8}, "In 5p": {"electrons_per_atom": 2.4, "centre_eV": -2.58, "lower_mark_eV": -6.4, "upper_mark_eV": -0.8}, "Al 3p": {"electrons_per_atom": 2.5, "centre_eV": -2.44, "lower_mark_eV": -5.6, "upper_mark_eV": -0.8}}, "states_at_the_fermi_level_per_eV_per_atom": 0.53, "mean_states_per_eV_per_atom_in_ranges_from_the_fermi_level": {"−1.5 to 0 eV": 0.63, "−0.3 to 0 eV": 0.5, "0 to 0.3 eV": 0.53, "0 to 1.5 eV": 0.73}, "shares_at_the_fermi_level_percent": {"Sc 3d": 74, "In 5p": 14, "Al 3p": 3, "In 5s": 1, "the rest": 7}, "states_at_the_fermi_level_per_eV_per_atom_of_its_element": {"Sc 3d": 0.8, "In 5s": 0.018, "In 5p": 0.19, "Al 3p": 0.16}}, "ground_state": {"method": "r²SCAN", "program": "our DFT code", "energy_above_hull_meV_per_atom": 6, "magnetic_order": "antiferromagnetic", "kind_of_order_is_decided_in_this_method": false}, "notes_on_the_results": {"notes": ["Within 1.5 eV of the Fermi level the density of states, per eV and atom and averaged over about 0.1 eV, is highest (1.00) at +0.90 eV. Within 1.5 eV of the Fermi level it is lowest (0.48) at −0.15 eV.", "The remaining notes are on the crystal's structure and ground state.", "The crystal's relaxation moved far from the starting structure.", "The magnetic order is undecided, since the lowest states are too close to rank with confidence."]}, "run_times": {"this_property": ["Our DFT code, r²SCAN single point with density of states (20 atoms, 363 k-points, 1,323-point k-mesh for the density of states, spin-polarised): 83 s on 16 vCPUs (AMD EPYC)."]}}